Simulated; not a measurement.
{"formula": "Na2LiIrH6", "space_group": "P-3m1", "property": "refractive index and optical absorption", "method": {"name": "r²SCAN by independent particles, moved to HSE06's gap, without excitons, local fields, phonons or spin–orbit coupling", "program": "dft", "known_error": "In our tests on 54 crystals with direct gaps over 1.2 eV, it missed the refractive index measured below the gap by 3% on average, while Abbe numbers were about a quarter too high, and absorption near the edge was often only half the measured."}, "notes": ["If p, d or f levels of Ir form a band edge, spin–orbit coupling mixes them, which can brighten a weak or forbidden transition, though not one that parity forbids.", "If this gap lies between the filled and the empty d levels of Ir, excitations within that shell can absorb light far below it.", "The onsets share the error of HSE06's gap. In our tests on nine compounds of Pd, Pt or Ir without moments, none an oxide, fluoride or chloride, HSE06 missed the measured gap by 0.3 eV on average, either way.", "The remaining notes are on the crystal's structure and ground state.", "The gap in r²SCAN is typically 20 to 30% too narrow, by our tests.", "With spin–orbit coupling a gap in r²SCAN is usually too narrow, so it needn't be nearer the real one than the gap without."], "caution": "Some of these results are doubtful; see the notes after them.", "structure": {"cell": {"a": 5.199, "c": 4.993}, "sites": [["Na", "2d", "1/3", "2/3", 0.357], ["Li", "1a", 0, 0, 0], ["Ir", "1b", 0, 0, 0.5], ["H", "6i", 0.1496, 0.8504, 0.6986]], "relaxed_in": "r²SCAN", "starting_structure": "a calculated one from the Alexandria database"}, "values": {"refractive_index_at_long_wavelengths": 1.76, "electronic_permittivity": 3.09, "refractive_index_at_589_nm": 1.79, "refractive_index_at_589_nm_by_polarisation": {"across c": 1.78, "along c": 1.83}, "birefringence_at_long_wavelengths": 0.044, "birefringence_at_589_nm": 0.049, "abbe_number": 30, "onset_of_direct_absorption_at_1_per_μm_eV": 5.0, "onset_above_band_gap_eV": 0.42, "onset_of_direct_absorption_at_10_per_μm_eV": 6.16, "direct_absorption_at_589_nm_per_μm": 0, "efficiency_of_an_ideal_solar_cell_0.5_μm_thick_by_direct_absorption_percent": 0.0}, "ground_state": {"method": "r²SCAN", "program": "dft", "energy_above_hull_meV_per_atom": 0, "magnetic_order": "none"}, "notes_on_the_results": {"notes": ["Every transition is moved up by 0.97 eV, which makes the least direct gap 4.63 eV, as in HSE06. The band gap in HSE06 is 4.58 eV, and without phonons nothing is absorbed between the two.", "The transition across r²SCAN's least direct gap, at L, is forbidden or nearly so: its Kane energy 2|p|²/m is under 0.01 eV. The first transition at that point whose mean Kane energy is 1 eV or more lies 1.56 eV higher.", "Direct absorption that is under 1 per μm, but can still matter in a thick piece, begins at the least direct gap of 4.63 eV.", "The polarisations' onsets lie close together: their spread, from where one reaches 1 per μm to where all do, is 0.06 eV.", "Up to 12 eV, the mean ε₂, smoothed by 0.1 eV, has peaks of 5.9 at 6.9 eV, 3.7 at 8.9 eV and 3.6 at 10.9 eV.", "Spin–orbit coupling, which is left out, narrows the least direct gap by 0.26 eV, and may move the onsets by as much."]}, "run_times": {"this_property": ["HSE06 single point (10 atoms, 48 k-points): 6 s on 16 vCPUs (Intel Xeon).", "r²SCAN single point with independent-particle optics (10 atoms, 162 k-points, 55 bands, k·p interpolation between the k-points): 19 s on 4 vCPUs (Intel Xeon).", "r²SCAN single point with independent-particle optics (10 atoms, 162 k-points, 1 k-point for the optics, 22 empty bands): 6 s on 4 vCPUs (Intel Xeon).", "Together these used 3.3 vCPU-minutes."]}}